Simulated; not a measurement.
{"formula": "Ba3ErRu2O9", "space_group": "P6_3/mmc", "property": "Bader charges", "method": {"name": "r²SCAN, with Bader's analysis of the density", "program": "our DFT code", "known_error": "In our tests on ten compounds of lanthanides with 4f in the core, our DFT code's charge on the lanthanide was 0.03 to 0.08 e higher than VASP's, and no other element's differed by more."}, "notes": ["Sites are numbered by element in the order of the structure's list, and are given only where an element's atoms differ by 0.05 e or more.", "A Bader charge is not an oxidation state: in a salt it's usually smaller, and in an alloy it also counts how the atoms share the space.", "Our own script averages the atoms' charges, and gives any maximum of the density on a bond between two like atoms of a non-metal or metalloid to those atoms.", "The remaining notes are on the crystal's structure and ground state.", "Er is calculated as trivalent, with its 4f electrons held in the core, so their moment and levels are left out. Its PAW file is pslibrary's, regenerated with an added f projector that was set by agreement with VASP.", "r²SCAN can choose the wrong magnetic order, or give one to a crystal that really has none."], "caution": "The crystal's structure or ground state is in some doubt; see the notes after the results.", "structure": {"cell": {"a": 5.895, "c": 14.387}, "sites": [["Ba", "2b", 0, 0, 0.25], ["Ba", "4f", "1/3", "2/3", 0.0967], ["Er", "2a", 0, 0, 0], ["Ru", "4f", "1/3", "2/3", 0.6612], ["O", "6h", 0.5111, 0.0222, 0.25], ["O", "12k", 0.175, 0.35, 0.5877]], "relaxed_in": "r²SCAN", "starting_structure": "a measured one from the Crystallography Open Database"}, "values": {"mean_charges_e": {"Ba": 1.61, "Er": 2.15, "Ru": 1.94, "O": -1.21}, "charges_of_unlike_sites_e": {"O1": -1.16, "O2": -1.23}, "mean_basin_volumes_Å3": {"Ba": 22.6, "Er": 11.9, "Ru": 9.9, "O": 13.0}}, "ground_state": {"method": "r²SCAN", "program": "our DFT code", "energy_above_hull_meV_per_atom": 0, "magnetic_order_without_4f_moments": "antiferromagnetic"}, "notes_on_the_results": {"notes": ["The remaining notes are on the crystal's structure and ground state.", "Without a U, the gap in r²SCAN of a compound with moments on an open d shell can be several times too narrow.", "The ground state leaves out spin–orbit coupling, which is strong on Ru, and can change or remove the moments, and with them the order and any gap."]}, "run_times": {"this_property": ["Our DFT code, r²SCAN single point with Bader charges (30 atoms, 147 k-points, spin-polarised): 61 s on 16 vCPUs (AMD EPYC)."]}}